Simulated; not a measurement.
{"formula": "CsCO2F", "space_group": "P2_1/m", "property": "spin–orbit splittings at the band edges", "method": {"name": "r²SCAN with spin–orbit coupling", "program": "dft", "known_error": "In our tests on 11 semiconductors with no atom heavier than tellurium, r²SCAN's split-off energies were typically 5% under the measured ones (in Carrier and Wei, arXiv:cond-mat/0403409), while its gaps are usually too narrow, and its spin splittings have had only one test against measurement (Sakano et al., arXiv:1205.3005)."}, "notes": ["The bands, and so the gap, were made self-consistent with spin–orbit coupling, with no atom moved.", "The crystal has an inversion, which with time reversal keeps every level twofold, so no band's spins are split.", "Coordinates of k are in the reciprocal axes of the conventional cell.", "The remaining notes are on the crystal's structure and ground state.", "The gap in r²SCAN is typically 20 to 30% too narrow, by our tests."], "structure": {"cell": {"a": 4.977, "b": 5.993, "c": 7.754, "beta": 109.97}, "sites": [["Cs", "2e", 0.0726, 0.25, 0.2742], ["C", "2e", 0.4915, 0.25, 0.7288], ["O", "4f", 0.3994, 0.061, 0.6909], ["F", "2e", 0.7948, 0.25, 0.8483]], "relaxed_in": "r²SCAN", "starting_structure": "a calculated one, made by putting other elements into a structure from the Materials Project or the Crystallography Open Database and relaxing it with the learned potential PET-OMat"}, "values": {"r²SCAN_gap_without_the_coupling_eV": 5.71, "r²SCAN_gap_with_the_coupling_eV": 5.71, "valence_top_at": "near k = (0.53, 0.01, −0.28)", "conduction_bottom_at": "Γ", "valence_spin_splitting_meV": 0, "valence_spin_splitting_coefficient_α_eV_Å": 0, "conduction_spin_splitting_meV": 0, "conduction_spin_splitting_coefficient_α_eV_Å": 0}, "ground_state": {"method": "r²SCAN", "program": "dft", "energy_above_hull_meV_per_atom": 2, "magnetic_order": "none"}, "notes_on_the_results": {"notes": ["Without the coupling, neither edge is a threefold level that lies clear of the other bands, so no split-off energy is given."]}, "run_times": {"this_property": ["r²SCAN+SOC single point with band energies (10 atoms, 54 k-points, with a search for the band edges over many further k-points): 9 s on 16 vCPUs (Intel Xeon)."]}}